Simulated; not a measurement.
{"formula": "Ga3AlN4", "space_group": "P-43m", "property": "elastic stiffness", "method": {"name": "r²SCAN, from the stresses under strains of about 1% with the atoms relaxed, at 0 K", "program": "dft", "known_error": "In our tests of r²SCAN on semiconductors and insulators without moments, the bulk modulus was typically 6% from the measured one (167 crystals), and the shear modulus 4%, mostly too high (57)."}, "notes": ["The constants are the independent ones, in Voigt's notation.", "The first three moduli are a polycrystal's, as Hill's means of Reuss's and Voigt's bounds, and they give the sound speeds and the Debye temperature. The hydrostatic bulk modulus is a single crystal's, in the limit of zero pressure. The minimum conductivity is Cahill's estimate of what vibrations alone would carry in the same solid fully disordered, at high temperature, and isn't the crystal's.", "An elastically stable crystal can still have unstable vibrations.", "The remaining notes are on the crystal's structure and ground state.", "The gap in r²SCAN is typically 20 to 30% too narrow, by our tests."], "values": {"bulk_modulus_GPa": 200, "shear_modulus_GPa": 117, "young_modulus_GPa": 293, "poisson_ratio": 0.26, "elastically_stable": true, "elastic_constants_GPa": {"C11": 290, "C12": 155, "C44": 168}, "density_g_per_cm3": 5.45, "hydrostatic_bulk_modulus_GPa": 200, "bulk_modulus_bounds_GPa": [200, 200], "shear_modulus_bounds_GPa": [105, 128], "universal_anisotropy_index": 1.1, "bulk_over_shear_modulus": 1.72, "young_moduli_along_x_y_z_GPa": [182, 182, 182], "linear_compressibilities_along_x_y_z_per_TPa": [1.67, 1.67, 1.67], "longitudinal_sound_speed_km_per_s": 8.08, "transverse_sound_speed_km_per_s": 4.63, "mean_sound_speed_km_per_s": 5.14, "debye_temperature_K": 685, "minimum_lattice_thermal_conductivity_W_per_m_K": 1.9}, "structure": {"cell": {"a": 4.466}, "sites": [["Ga", "3c", 0, 0.5, 0.5], ["Al", "1a", 0, 0, 0], ["N", "4e", 0.2447, 0.2447, 0.2447]], "relaxed_in": "r²SCAN", "starting_structure": "a calculated one from the Open Quantum Materials Database"}, "ground_state": {"method": "r²SCAN", "program": "dft", "energy_above_hull_meV_per_atom": 12, "magnetic_order": "none"}, "notes_on_the_results": {"notes": ["The remaining notes are on the crystal's structure and ground state.", "Another structure of this formula, one from the Materials Project in space group Pm, lies 8 meV per atom below the crystal."]}, "run_times": {"this_property": ["r²SCAN relaxation in a fixed cell for the elastic constants, 2 runs (8 atoms, 256 k-points, 5 steps): 19 to 20 s each on 4 vCPUs (AMD EPYC)."]}}